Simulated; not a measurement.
{"property": "core-level binding energies and their shifts (XPS)", "surface": "hydroxylated bixbyite In₂O₃(111), with 3.4 bridging OH per nm²", "species": "HCOOH (formic acid), adsorbed whole. Its C is bonded to 1 O of the surface; 2 of its O are each bonded to 1 In of the surface. It donates 1 hydrogen bond.", "structure_from": "r²SCAN+rVV10 in our DFT code relaxed it, after a search with a learned potential. It's the lowest structure found in which the adsorbate stays whole, but the search also met a lower product of a reaction. In that functional it lies at -1.24 eV from the clean slab and the free adsorbate.", "series": ["Core levels after adsorption of HCOOH on hydroxylated crystalline oxides, changing the oxide", "Core levels after adsorption of HCOOH on bixbyite In₂O₃(111), changing how the surface is ended"], "slab": "The slab was cut from the bulk crystal, with 3 trilayers, of which the lowest is held. Water was split on it, at places that were sought with the learned potential PET-MAD and ranked in r²SCAN+rVV10. Its back has the same ending, which is held too. Here its cell has 14 H, 80 O, 48 In and C in all, on 1.78 nm², which makes 0.56 of the added species per nm².", "definition": "A binding energy is the energy that takes one electron out of that atom's core shell, with the other electrons relaxed and the nuclei held, as in the main line of an X-ray photoelectron spectrum (XPS). It counts from the clean face's vacuum level, with the substrate's own lines held where they are on the clean face, as spectra are aligned in practice. A measured spectrum counts from the sample's Fermi level, and so lies several eV lower, so it's the distances between the lines here, the substrate's included, that compare with one. A shift is this line less the other, so that a positive one is a higher binding energy. Its initial-state part is the change in the depth of the shell's Kohn–Sham level without a hole, and its final-state part is the rest, which is negative where the hole is better screened. Satellites, multiplets and vibrations are left out.", "method": "Plane-wave PAW DFT in VASP 6.6.1, in r²SCAN, HSE06 and PBEsol, all on that one structure, with a cutoff of 450 eV, real-space projectors, Gaussian smearing of 0.05 eV, the Γ point, and the Coulomb kernel cut off across the vacuum. The PAW files are H, O, In_d and C. Each energy is the difference of two self-consistent total energies, with and without the hole (ΔSCF). The hole is spherical and has no spin, and the rest of the core is frozen. The runs have no spin. The electron leaves the slab. Our own classical correction turns the thin slab, with a hole in every cell, into a thick solid with one hole. It treats the hole as a charge in a layered dielectric (after Komsa and Pasquarello, Phys. Rev. Lett. 110, 095505, 2013), whose permittivity is the slab's own answer to a field in r²SCAN. With a hole the bands' fillings are held, with few or no empty bands, so VASP's warnings of too few bands and of their order are expected. The energy is minimised until a step gains under 3 meV, or for at most 16 steps (twice, if those still gain over 30), in PBEsol from the ground state's orbitals, and then in each other functional from the last one's. That aims at the state which grows out of the ground state, though where the hole pulls an empty level down, electrons can drift into it. Charges are Bader's, from critic2, and count the hole's own. They're only a rough guide to a shift, since a hole makes its atom's basin swell, and the border between two atoms of one element moves easily. So a species' gain of Bader electrons overstates what the hole draws from the slab, most of all where its atom is bonded to the surface. A bond here is a distance within about 0.4 Å of the sum of two covalent radii.", "scale": "The calculation gives only differences, so each functional is made to match one measured line of each element, which no shift depends on: O 1s at 539.9 eV in H2O gas (as given by Ozaki et al., 2016); C 1s at 290.84 eV in CH4 gas (as given by Wang and Chong, 2025); In 3d5/2 at 443.9 eV from the Fermi level in indium (as given by the X-Ray Data Booklet), with HSE06 made to match r²SCAN on InMe3 gas instead. ", "known_errors": "Our lab check was on OH, water and small molecules on oxides, half of them on TiO₂. r²SCAN missed 14 measured shifts between two lines of one element in one sample by 0.30 eV on average, or 11% of their mean size (HSE06 by 0.31 eV and PBEsol by 0.29 eV), and by 1.1 at most, and had the right sign in 14 of the 14 of 0.2 eV or more. It missed 4 distances between lines of unlike elements by 0.34 eV on average, or 0.16% (HSE06 by 0.26 eV and PBEsol by 0.53 eV), and by 0.5 at most. That met our own marks. The scale of In is set in a metallic crystal, and carries over to other materials less well. On such scales r²SCAN's binding energies of gases were off from measurements by -0.1 to +0.1 eV for Sn, -1.2 to -0.3 eV for Ti, -1.1 to -0.3 eV for Cr, +0.3 to +0.4 eV for Fe and +0.2 to +0.9 eV for Co (at most 0.3%), and no other element was tested. A distance between such a line and another element's has that error too, and shifts between like compounds should be surer. On the molecules by which we chose the PAW files, r²SCAN's shifts differed on average from those of all-electron PySCF, whose whole core relaxes, by 0.03 eV for O (2%; 8 molecules; 0.05 eV in the final-state part alone), 0.05 eV for C (1%; 10 molecules; 0.03 eV in the final-state part alone) and 0.04 eV for In (2%; 3 molecules; 0.08 eV in the final-state part alone). In tests on a few insulators and semiconductors, a line moved by 0.03 eV on average and 0.16 at most with the holes twice as far apart, at the same coverage (21 holes, in PBEsol); by 0.03 eV on average and 0.10 at most with a thicker slab (9 holes, in PBEsol); by 0.01 eV on average and 0.08 at most with a finer k-mesh (15 holes, in PBEsol); by 0.03 eV on average and 0.13 at most with a cutoff of 600 eV and exact projectors (9 holes, in r²SCAN). Between our thin slabs of one compound, the distance of the substrate's own lines from each other varies by up to about 0.4 eV (0.7 in SrTiO₃). No shift of a surface species from a free molecule was checked against measurements, and such a one also has the error of the face's vacuum level. The lines are for this coverage, and include the field of the species in the other cells. In three PBEsol tests outside metals, a quarter of the coverage moved a line by 0.14 to 0.37 eV, or 14 to 27% of the species' change to the vacuum level. A line also depends on its structure: bonds 0.02 Å shorter moved one molecule's Hf 4f by 0.22 eV.", "substrate": {"about": "Its own lines are of a hole on one atom near the clean slab's middle, which is only 4 Å under its outermost atoms, moved by their initial-state shifts to the mean of that element's atoms there.", "binding_energy_eV": {"In 3d5/2": {"r²SCAN": 448.24, "HSE06": 448.26, "PBEsol": 448.19}, "O 1s": {"r²SCAN": 533.87, "HSE06": 533.83, "PBEsol": 534.06}}, "standard_deviation_of_those_atoms'_levels_in_r²SCAN_eV": {"In": 0.26, "O": 0.22}, "electronic_permittivity_in_the_slab's_middle_in_r²SCAN": 4.3, "change_of_the_vacuum_level_from_the_clean_face's_in_r²SCAN_eV": 0.28}, "lines": [{"line": "O 1s", "atom": "O1", "which_is": "O in HCOOH, bonded to C, and to In of the surface", "atoms_like_it_with_itself": 1, "bond_lengths_ang": {"C": [1.34], "surface In": [2.12]}, "height_over_the_clean_face's_outermost_heavy_atom_ang": 0.6, "binding_energy_eV": {"r²SCAN": 535.09, "HSE06": 535.03, "PBEsol": 535.23}, "shifts": [{"from": "the substrate's own line", "eV": {"r²SCAN": 1.22, "HSE06": 1.21, "PBEsol": 1.17}, "initial-state_part_in_r²SCAN_eV": 0.05, "final-state_part_in_r²SCAN_eV": 1.17}, {"from": "free HCOOH's O bonded to C", "eV": {"HSE06": -3.84, "PBEsol": -3.73}, "initial-state_part_in_r²SCAN_eV": -1.43, "final-state_part_in_r²SCAN_eV": -2.36}], "in_r²SCAN": {"bader_charge_without_and_with_the_hole_e": [-1.25, -0.73], "species'_gain_of_bader_electrons_with_the_hole": 0.38, "correction_for_the_hole's_images_already_included_eV": 1.87}}, {"line": "C 1s", "atom": "C2", "which_is": "C in HCOOH, bonded to H and 2 O, and to O of the surface", "atoms_like_it_with_itself": 1, "bond_lengths_ang": {"H": [1.1], "O": [1.34, 1.45], "surface O": [1.42]}, "height_over_the_clean_face's_outermost_heavy_atom_ang": 0.6, "binding_energy_eV": {"r²SCAN": 292.91, "HSE06": 293.0, "PBEsol": 292.83}, "shifts": [{"from": "free HCOOH's C bonded to H and 2 O", "eV": {"r²SCAN": -2.82, "HSE06": -2.92, "PBEsol": -2.76}, "initial-state_part_in_r²SCAN_eV": -0.53, "final-state_part_in_r²SCAN_eV": -2.29}], "in_r²SCAN": {"bader_charge_without_and_with_the_hole_e": [1.61, 0.44], "species'_gain_of_bader_electrons_with_the_hole": 0.73, "correction_for_the_hole's_images_already_included_eV": 1.88}}, {"line": "O 1s", "atom": "O3", "which_is": "O in HCOOH, bonded to H and C, and to In of the surface", "atoms_like_it_with_itself": 1, "bond_lengths_ang": {"H": [1.0], "C": [1.45], "surface In": [2.33]}, "hydrogen_bonds": ["donated to O, 1.74 Å from the H"], "height_over_the_clean_face's_outermost_heavy_atom_ang": 0.9, "binding_energy_eV": {"r²SCAN": 536.47, "HSE06": 536.45, "PBEsol": 536.52}, "shifts": [{"from": "the substrate's own line", "eV": {"r²SCAN": 2.6, "HSE06": 2.63, "PBEsol": 2.46}, "initial-state_part_in_r²SCAN_eV": 1.14, "final-state_part_in_r²SCAN_eV": 1.46}, {"from": "free HCOOH's O bonded to H and C", "eV": {"r²SCAN": -4.28, "HSE06": -4.3, "PBEsol": -4.25}, "initial-state_part_in_r²SCAN_eV": -1.95, "final-state_part_in_r²SCAN_eV": -2.33}], "in_r²SCAN": {"bader_charge_without_and_with_the_hole_e": [-1.21, -0.76], "species'_gain_of_bader_electrons_with_the_hole": 0.33, "correction_for_the_hole's_images_already_included_eV": 1.89}}, {"line": "In 3d5/2", "atom": "In4", "which_is": "surface In bonded to 5 O, and to O of the species", "atoms_like_it_with_itself": 1, "bond_lengths_ang": {"O": [2.1, 2.12, 2.12, 2.19, 2.34], "species O": [2.33]}, "height_over_the_clean_face's_outermost_heavy_atom_ang": -1.2, "binding_energy_eV": {"r²SCAN": 448.39, "HSE06": 448.4, "PBEsol": 448.35}, "shifts": [{"from": "the substrate's own line", "eV": {"r²SCAN": 0.15, "HSE06": 0.15, "PBEsol": 0.16}, "initial-state_part_in_r²SCAN_eV": 0.0, "final-state_part_in_r²SCAN_eV": 0.15}], "in_r²SCAN": {"bader_charge_without_and_with_the_hole_e": [1.94, 2.38], "correction_for_the_hole's_images_already_included_eV": 1.71}}, {"line": "In 3d5/2", "atom": "In5", "which_is": "surface In bonded to 5 O, and to O of the species", "atoms_like_it_with_itself": 1, "bond_lengths_ang": {"O": [2.09, 2.1, 2.27, 2.36, 2.48], "species O": [2.12]}, "height_over_the_clean_face's_outermost_heavy_atom_ang": -1.2, "binding_energy_eV": {"r²SCAN": 448.77, "HSE06": 448.79, "PBEsol": 448.67}, "shifts": [{"from": "the substrate's own line", "eV": {"r²SCAN": 0.53, "HSE06": 0.53, "PBEsol": 0.48}, "initial-state_part_in_r²SCAN_eV": 0.36, "final-state_part_in_r²SCAN_eV": 0.17}], "in_r²SCAN": {"bader_charge_without_and_with_the_hole_e": [1.94, 2.37], "correction_for_the_hole's_images_already_included_eV": 1.73}}, {"line": "O 1s", "atom": "O6", "which_is": "surface O bonded to 2 In, and to C of the species", "atoms_like_it_with_itself": 1, "bond_lengths_ang": {"In": [2.12, 2.19], "species C": [1.42]}, "height_over_the_clean_face's_outermost_heavy_atom_ang": -0.7, "binding_energy_eV": {"r²SCAN": 535.27, "HSE06": 535.24, "PBEsol": 535.42}, "shifts": [{"from": "the substrate's own line", "eV": {"r²SCAN": 1.4, "HSE06": 1.42, "PBEsol": 1.36}, "initial-state_part_in_r²SCAN_eV": 0.61, "final-state_part_in_r²SCAN_eV": 0.79}], "in_r²SCAN": {"bader_charge_without_and_with_the_hole_e": [-1.23, -0.75], "correction_for_the_hole's_images_already_included_eV": 1.78}}], "agreement_of_the_functionals": {"shifts_whose_sign_they_agree_on": 8, "shifts_whose_sign_they_disagree_on": 0, "their_mean_span": "0.08 eV, or 4% of the shifts' mean size"}, "clean_face's_top_atoms'_binding_energies_in_r²SCAN_eV": ["O bonded to H and 2 In, 0.0 Å deep: 535.39", "In bonded to 6 O, 1.2 Å deep: 448.66", "O bonded to H and 3 In, 0.3 Å deep: 536.43", "O bonded to 3 In, 0.8 Å deep: 533.67", "In bonded to 5 O, 1.3 Å deep: 448.44", "O bonded to 4 In, 2.2 Å deep: 533.57", "O bonded to 4 In, 1.9 Å deep: 534.00", "In bonded to 5 O, 1.7 Å deep: 448.78"], "structure": {"about": "In Å, with z along the outward normal. The atoms with lines are numbered, and the rest of the species and the slab's nearest atoms follow.", "cell_ang": [[14.324, 0.0, 0.0], [-7.162, 12.405, 0.0], [0.0, 0.0, 22.0]], "atoms": ["O1 0.00 0.00 0.00", "C2 -0.75 -1.11 -0.03", "O3 0.01 -2.32 0.24", "In4 -0.44 -3.29 -1.83", "In5 1.09 0.00 -1.82", "O6 -1.27 -1.33 -1.33", "H 0.97 -2.06 0.18", "H -1.57 -1.09 0.70", "O 2.50 -1.55 -0.50", "O 1.19 -1.88 -2.73", "O 2.73 0.80 -2.85", "O 1.28 -4.45 -1.51", "O -0.75 -3.37 -3.93", "In -2.50 0.10 -2.29", "O -2.31 -4.21 -1.44", "H 3.12 -1.38 0.21", "O -0.57 1.03 -2.99", "O 1.19 2.22 -1.01", "H 1.16 2.15 -0.05", "O -4.04 -1.22 -1.57", "H -2.14 1.85 -0.05", "In 2.92 -3.09 -1.99", "O -2.30 2.05 -0.98", "In -0.57 3.01 -2.15", "In 1.13 -2.38 -4.79", "O -2.58 -0.34 -4.41", "In 2.92 2.99 -2.23"]}, "run_times": ["the ground state of a slab in VASP, in PBEsol and then r²SCAN and then HSE06, with its answer to a field (143 atoms): 3,913 s on 16 vCPUs (AMD EPYC).", "a core hole of a slab in VASP, in PBEsol and then r²SCAN and then HSE06, 6 runs (143 atoms): 1,904 to 4,343 s each on 16 vCPUs (AMD EPYC, Intel Xeon)."]}